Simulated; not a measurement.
{"formula": "SrCoF6", "space_group": "C2/m", "property": "band gap", "method": {"name": "HSE06, without phonons or spin–orbit coupling", "program": "dft", "known_error": "In our tests on 44 magnetic insulators of 3d metals, HSE06 missed the measured gap, mostly an edge of absorption, by 0.7 eV on average, and was usually too wide."}, "notes": ["Whether the gap is direct is judged in the zone of the magnetic cell, which is twice as large as the crystal's primitive cell and folds its bands.", "Excitations within a partly filled d shell can absorb light far below this gap.", "The remaining notes are on the crystal's structure and ground state.", "r²SCAN+U can choose the wrong magnetic order, or give one to a crystal that really has none.", "With a U, an order of the d orbitals can distort a crystal far more than it really does."], "structure": {"cell": {"a": 6.077, "b": 7.145, "c": 4.614, "beta": 104.02}, "sites": [["Sr", "2a", 0, 0, 0], ["Co", "2d", 0, 0.5, 0.5], ["F", "4i", 0.2224, 0, 0.5705], ["F", "8j", 0.1037, 0.3272, 0.7767]], "relaxed_in": "r²SCAN+U (U = 2.3 eV on Co)", "starting_structure": "a calculated one, made by putting other elements into a structure from the Materials Project or the Crystallography Open Database and relaxing it with the learned potential PET-OMat"}, "values": {"band_gap_eV": 3.66, "gap_type": "direct", "least_direct_gap_eV": 3.66, "sizes_of_the_largest_moments_within_atomic_spheres_μB": {"Co": 0.92}}, "ground_state": {"method": "r²SCAN+U", "program": "dft", "energy_above_hull_meV_per_atom": 0, "band_gap_eV": 2.06, "magnetic_order": "antiferromagnetic"}, "notes_on_the_results": {"notes": ["The remaining notes are on the crystal's structure and ground state.", "The crystal's structure is within 0.1 Å of space group R-3m.", "The crystal's relaxation began in space group R-3m with 8 atoms in the primitive cell, and didn't keep that symmetry."]}, "run_times": {"this_property": ["HSE06 single point with band energies (16 atoms, 45 k-points, bands at 7 k-points, spin-polarised): 84 s on 16 vCPUs (Intel Xeon)."]}}